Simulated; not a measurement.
{"material": "amorphous SiO₂/largely crystalline HfO₂ with an oxide layer of 50% Ge and 50% Pm", "family": "dipole layers between amorphous silica and largely crystalline hafnia", "design": {"dopant": "Pm", "codopant": "Ge", "share": 50}, "added_cations_1e14_per_cm2": {"Ge": 3.63, "Pm": 3.63}, "method": "Learned potentials made this structure. NEP89 quenched the two films, and PET-MAD relaxed them, and then, with every mass set to 25 u, melted the middle of the stack at 5000 K, held it at 3200 K for 4.5 ps, cooled it to 1400 K in 9 ps and then to 100 K, and relaxed it. r²SCAN in our DFT code at 500 eV (PAW, Γ point, dipole correction) then relaxed it for up to 12 steps, towards 0.12 eV/Å. Atoms tagged 0 stayed where the potentials put them, and those tagged 2 moved as one body. The undoped stacks' and crystalline oxides' values were calculated beforehand in our DFT code, with the same PAW files. A threshold shift is the vacuum step of a blank, which is the same stack with a layer of HfO₂, less this stack's. The learned potential is poor for open 4f shells, so it melted La in place of Pm, and only the DFT relaxation tells the two apart. There Pm is trivalent, with its 4f electrons held in the core, so their levels are left out of the gap.", "check_against_measurements": "This method missed its check: for six elements, differences between mean shifts were 0.32 V off, where 0.25 was allowed and predicting no change gives 0.44. That supports a large change's direction, and not its size. The other quantities are unchecked. No measured shift was compared for Ge. No measured shift was compared for Pm.", "limits": "There is no silicon channel, gate metal or fixed charge, and the layer was put at the interface by hand. The potentials have no explicit long-range electrostatics. PET-MAD's energies favour large dipoles more than r²SCAN's do, so it probably exaggerates differences between layers. The slab's free faces can set its gap. The melt's height is fixed by an assumed volume for each oxide, which the added thickness mostly repeats.", "note": "This is one small glass. Its step scatters from glass to glass by 0.6 to 1.2 V, depending on the layer, so only the mean of many is a prediction. A state's shares are as our DFT code divides it among the atoms, and another division would give other shares.", "caution": "Some of these results are doubtful; see the notes after them.", "zero_of_the_shifts": "The blank only adds HfO₂ to HfO₂, which should shift nothing, yet its vacuum step lies 0.26 ± 0.05 V from that of the stack with no layer, for an unknown cause. So the zero of these shifts is unsure by about that much, and those from the blank were mostly more negative than the measured ones. This layer's mean shift is negative from the blank and positive from the stack with no layer, so the calculation doesn't show which way it moves a threshold.", "threshold_shift_of_all_cells_V": {"mean": -0.233, "standard_error": 0.072, "cells": 126, "mean_from_the_stack_with_no_layer": 0.036}, "r2SCAN": {"vacuum_step_hafnia_less_silica_eV": -1.248, "slab_gap_eV": 4.1, "highest_filled_state_shares": {"O": 0.95, "Si": 0.01, "Hf": 0.03, "Pm": 0.02, "Ge": 0.0}, "lowest_empty_state_shares": {"O": 0.4, "Si": 0.01, "Hf": 0.59, "Pm": 0.0, "Ge": 0.0}, "threshold_shift_V": -0.323, "largest_force_left_eV_per_angstrom": 0.112, "dopants": {"Ge": {"effective_coordination_number": 4.09, "oxygen_bond_angstrom": 1.768, "share_of_its_oxygens_on_Si": 0.31, "share_of_its_oxygens_on_Hf": 0.44}, "Pm": {"effective_coordination_number": 5.48, "oxygen_bond_angstrom": 2.397, "share_of_its_oxygens_on_Si": 0.33, "share_of_its_oxygens_on_Hf": 0.52}}, "Si_O_Si_bridges": 41, "oxygens_on_one_Si": 15, "O_O_bonds": 0}, "structure_from_the_learned_potentials": {"cell_angstrom": [10.5, 10.5, 29.0], "elements": "O Si Si O O Si Si O O Si O O O O O O Si Si O O O O O Si O O O O O Si O O Si Si Si O O O O O Si O Si O O Si O Si O O O O O O Si Si Si O Si O Si O O O O O Si Si Si O O O O O O O Hf O O Hf Hf O Hf O Hf O O Hf O O O Hf O O Hf O Hf O O Hf O O O O Hf O O O Hf Hf O O O Hf O Hf O Hf O O O Hf O Hf O Hf O O O Hf O O Hf O O Hf O Hf O O O Hf O O O O Pm O O O Pm O Ge O Pm Ge O O Ge Ge O O O O Pm O", "tags": "0111011010010010000011001111000001011000110100110100011000110100110110001221211212112121121222211112112222122112222121112112211212111221221121221111111111111111111111", "positions_angstrom": [[3.617, 1.126, 7.258], [9.43, 3.278, 10.644], [7.465, 7.684, 14.192], [8.993, 1.768, 10.219], [2.63, 7.328, 5.432], [6.594, 6.292, 11.796], [3.266, 2.095, 11.4], [6.095, 4.151, 5.669], [7.83, 7.097, 11.089], [1.507, 3.139, 6.054], [9.418, 0.23, 5.886], [4.303, 8.862, 10.729], [2.141, 4.634, 5.816], [0.182, 6.115, 5.878], [6.185, 2.939, 10.07], [10.441, 2.784, 5.722], [6.279, 2.517, 5.859], [1.749, 6.162, 6.208], [7.219, 9.412, 6.737], [8.988, 1.961, 7.808], [4.123, 0.756, 11.952], [2.252, 0.865, 18.358], [2.459, 2.173, 5.158], [8.832, 9.543, 6.838], [6.572, 4.712, 12.188], [4.038, 9.189, 13.409], [9.888, 8.976, 11.315], [1.986, 9.835, 11.79], [9.32, 8.074, 6.442], [2.61, 7.685, 8.527], [4.846, 8.746, 6.199], [6.202, 2.205, 7.458], [6.778, 5.261, 6.659], [9.279, 7.513, 11.71], [9.443, 6.507, 6.814], [0.573, 0.492, 9.6], [6.475, 2.307, 12.835], [1.699, 2.822, 7.649], [9.465, 6.393, 8.445], [7.808, 2.2, 5.407], [0.477, 4.315, 19.96], [5.41, 6.493, 10.762], [3.26, 8.761, 5.975], [10.236, 6.404, 11.007], [5.09, 1.649, 5.142], [9.194, 1.832, 6.184], [2.993, 1.753, 9.823], [3.584, 9.707, 11.93], [9.324, 9.931, 8.337], [8.427, 4.548, 10.254], [3.969, 6.852, 8.841], [2.619, 8.9, 7.453], [6.53, 4.688, 8.159], [9.695, 3.195, 12.212], [5.919, 3.261, 11.661], [3.077, 2.262, 8.286], [6.088, 8.315, 7.105], [6.265, 6.781, 6.614], [9.727, 5.458, 9.761], [1.938, 2.354, 12.217], [3.602, 1.123, 5.628], [4.285, 3.328, 11.691], [8.343, 5.433, 6.315], [1.749, 6.509, 7.815], [9.601, 1.418, 18.384], [7.495, 6.638, 15.432], [5.746, 3.326, 8.536], [9.593, 0.927, 8.965], [4.974, 7.69, 9.812], [5.972, 8.356, 8.737], [3.092, 10.142, 5.125], [4.138, 3.494, 8.386], [4.481, 2.447, 19.441], [0.372, 7.916, 21.852], [0.421, 9.667, 23.806], [6.888, 9.648, 20.234], [1.787, 9.665, 22.331], [3.676, 8.699, 16.258], [1.554, 2.769, 16.271], [7.036, 2.659, 22.35], [0.2, 7.997, 19.788], [5.624, 0.914, 21.861], [0.268, 4.577, 16.286], [1.304, 2.851, 20.22], [9.628, 4.41, 23.442], [9.066, 8.839, 16.99], [8.48, 9.663, 23.872], [5.541, 4.287, 19.708], [6.358, 7.078, 13.176], [8.147, 4.408, 22.063], [1.525, 8.206, 14.233], [7.036, 6.16, 22.35], [3.222, 9.664, 23.866], [8.482, 6.163, 23.872], [1.787, 2.664, 22.329], [7.012, 1.008, 18.245], [5.638, 7.991, 19.614], [9.26, 6.899, 19.122], [10.211, 6.503, 16.167], [7.039, 9.661, 22.345], [1.68, 9.618, 20.173], [4.58, 9.926, 19.01], [5.666, 2.659, 23.822], [5.62, 4.408, 21.863], [1.786, 6.166, 22.331], [2.902, 7.916, 22.047], [6.436, 3.919, 17.983], [8.15, 7.911, 22.058], [9.626, 7.912, 23.441], [2.458, 6.059, 18.355], [8.825, 4.519, 17.184], [5.622, 7.904, 21.863], [8.48, 2.658, 23.875], [9.628, 0.912, 23.44], [5.666, 6.157, 23.822], [0.559, 2.882, 13.586], [0.37, 4.414, 21.85], [5.656, 0.938, 19.753], [3.513, 1.059, 15.512], [8.972, 7.522, 13.332], [0.423, 2.665, 23.807], [8.24, 2.985, 18.518], [0.897, 4.589, 18.324], [4.369, 4.413, 23.444], [5.665, 9.661, 23.813], [2.82, 9.38, 18.028], [6.36, 6.148, 20.143], [2.904, 0.913, 22.046], [1.307, 10.036, 16.535], [4.369, 7.912, 23.444], [3.815, 7.528, 18.915], [4.47, 4.13, 15.106], [0.692, 0.93, 19.568], [2.9, 4.417, 22.048], [0.422, 6.163, 23.808], [8.155, 9.846, 18.454], [0.375, 0.919, 21.85], [4.37, 0.912, 23.442], [1.312, 5.92, 20.223], [9.417, 3.917, 19.79], [8.153, 0.911, 22.055], [8.572, 6.768, 17.255], [3.223, 2.664, 23.858], [3.223, 6.166, 23.863], [1.564, 4.56, 14.206], [9.624, 3.616, 14.883], [7.161, 3.971, 14.886], [1.398, 7.866, 18.187], [6.262, 2.155, 15.709], [0.151, 4.072, 9.78], [4.14, 2.811, 17.055], [3.78, 6.614, 14.183], [3.107, 5.156, 14.837], [6.97, 2.712, 20.247], [10.227, 9.145, 15.01], [0.861, 9.52, 10.506], [7.334, 9.249, 14.483], [9.694, 9.736, 19.718], [3.17, 8.188, 14.671], [1.767, 1.076, 15.83], [1.706, 8.198, 9.755], [6.947, 8.12, 18.132], [0.627, 1.014, 14.426], [2.359, 5.527, 16.424], [5.628, 0.573, 14.301], [3.917, 4.817, 18.712]]}, "structure_after_r2SCAN": {"cell_angstrom": [10.5, 10.5, 29.0], "elements": "O Si Si O O Si Si O O Si O O O O O O Si Si O O O O O Si O O O O O Si O O Si Si Si O O O O O Si O Si O O Si O Si O O O O O O Si Si Si O Si O Si O O O O O Si Si Si O O O O O O O Hf O O Hf Hf O Hf O Hf O O Hf O O O Hf O O Hf O Hf O O Hf O O O O Hf O O O Hf Hf O O O Hf O Hf O Hf O O O Hf O Hf O Hf O O O Hf O O Hf O O Hf O Hf O O O Hf O O O O Pm O O O Pm O Ge O Pm Ge O O Ge Ge O O O O Pm O", "tags": "0111011010010010000011001111000001011000110100110100011000110100110110001221211212112121121222211112112222122112222121112112211212111221221121221111111111111111111111", "positions_angstrom": [[3.617, 1.126, 7.258], [9.538, 3.269, 10.654], [7.559, 7.824, 14.102], [9.061, 1.766, 10.213], [2.63, 7.328, 5.432], [6.674, 6.366, 11.754], [3.384, 2.131, 11.373], [6.095, 4.151, 5.669], [7.916, 7.137, 11.011], [1.507, 3.139, 6.054], [9.418, 0.23, 5.886], [4.323, 8.895, 10.641], [2.141, 4.634, 5.816], [0.182, 6.115, 5.878], [6.232, 2.962, 10.057], [10.441, 2.784, 5.722], [6.279, 2.517, 5.859], [1.749, 6.162, 6.208], [7.219, 9.412, 6.737], [8.988, 1.961, 7.808], [4.298, 0.809, 11.864], [2.596, 1.082, 17.785], [2.459, 2.173, 5.158], [8.832, 9.543, 6.838], [6.648, 4.792, 12.198], [4.235, 9.259, 13.272], [9.97, 9.053, 11.226], [2.095, 9.967, 11.7], [9.32, 8.074, 6.442], [2.61, 7.685, 8.527], [4.846, 8.746, 6.199], [6.202, 2.205, 7.458], [6.778, 5.261, 6.659], [9.358, 7.592, 11.627], [9.443, 6.507, 6.814], [0.647, 0.527, 9.481], [6.608, 2.386, 12.788], [1.699, 2.822, 7.649], [9.465, 6.393, 8.445], [7.808, 2.2, 5.407], [0.904, 4.41, 19.604], [5.474, 6.5, 10.728], [3.26, 8.761, 5.975], [10.306, 6.444, 10.979], [5.09, 1.649, 5.142], [9.194, 1.832, 6.184], [3.044, 1.755, 9.818], [3.69, 9.784, 11.838], [9.324, 9.931, 8.337], [8.505, 4.536, 10.307], [3.969, 6.852, 8.841], [2.619, 8.9, 7.453], [6.53, 4.688, 8.159], [9.852, 3.131, 12.198], [6.001, 3.34, 11.639], [3.077, 2.262, 8.286], [6.088, 8.315, 7.105], [6.265, 6.781, 6.614], [9.774, 5.464, 9.767], [2.074, 2.312, 12.219], [3.602, 1.123, 5.628], [4.367, 3.394, 11.675], [8.343, 5.433, 6.315], [1.749, 6.509, 7.815], [10.11, 1.638, 17.983], [7.631, 6.694, 15.267], [5.746, 3.326, 8.536], [9.623, 0.931, 8.946], [4.982, 7.682, 9.796], [5.972, 8.356, 8.737], [3.092, 10.142, 5.125], [4.138, 3.494, 8.386], [4.897, 2.524, 19.041], [0.808, 8.027, 21.468], [0.857, 9.778, 23.423], [7.285, 9.736, 19.87], [2.222, 9.776, 21.948], [3.995, 8.535, 15.983], [1.82, 2.856, 15.772], [7.471, 2.769, 21.967], [0.602, 8.123, 19.416], [6.06, 1.024, 21.478], [0.523, 4.76, 15.984], [1.759, 2.957, 19.844], [10.063, 4.52, 23.059], [9.372, 8.922, 16.624], [8.915, 9.774, 23.488], [5.939, 4.381, 19.255], [6.46, 7.244, 13.069], [8.583, 4.519, 21.68], [1.79, 8.143, 13.942], [7.471, 6.27, 21.966], [3.658, 9.774, 23.483], [8.917, 6.274, 23.488], [2.222, 2.775, 21.946], [7.51, 1.098, 17.929], [6.004, 8.079, 19.272], [9.588, 7.122, 18.833], [10.449, 6.66, 15.805], [7.474, 9.771, 21.962], [2.134, 9.776, 19.732], [4.976, 10.044, 18.609], [6.101, 2.77, 23.439], [6.056, 4.519, 21.48], [2.221, 6.276, 21.948], [3.337, 8.027, 21.664], [6.86, 4.007, 17.554], [8.586, 8.021, 21.675], [10.061, 8.022, 23.058], [2.861, 6.121, 17.967], [9.205, 4.76, 17.039], [6.057, 8.015, 21.48], [8.916, 2.769, 23.492], [10.063, 1.023, 23.057], [6.102, 6.268, 23.439], [0.723, 2.819, 13.605], [0.806, 4.525, 21.467], [6.08, 1.03, 19.362], [3.75, 1.002, 15.308], [9.065, 7.71, 13.247], [0.858, 2.776, 23.424], [8.674, 3.093, 18.194], [1.293, 4.666, 17.962], [4.804, 4.524, 23.061], [6.101, 9.772, 23.429], [3.21, 9.398, 17.671], [6.751, 6.238, 19.738], [3.34, 1.024, 21.662], [1.629, 9.924, 16.326], [4.805, 8.023, 23.061], [4.184, 7.606, 18.616], [4.667, 4.15, 14.848], [1.101, 1.068, 19.169], [3.336, 4.528, 21.664], [0.857, 6.274, 23.425], [8.533, 9.886, 18.114], [0.811, 1.029, 21.466], [4.806, 1.022, 23.059], [1.741, 5.997, 19.847], [9.85, 3.988, 19.489], [8.588, 1.022, 21.672], [8.841, 6.849, 16.971], [3.659, 2.775, 23.475], [3.659, 6.277, 23.48], [1.696, 4.63, 13.914], [9.741, 3.66, 14.8], [7.249, 3.946, 14.722], [1.785, 7.89, 17.856], [6.346, 2.154, 15.575], [0.214, 4.091, 9.752], [4.383, 2.804, 16.717], [3.988, 6.559, 13.749], [3.296, 5.142, 14.476], [7.381, 2.839, 19.86], [10.586, 9.145, 14.755], [0.955, 9.593, 10.445], [7.328, 9.375, 14.394], [10.141, 9.899, 19.309], [3.423, 8.094, 14.401], [2.014, 1.071, 15.775], [1.724, 8.204, 9.754], [7.277, 8.212, 17.78], [0.758, 0.924, 14.404], [2.603, 5.69, 16.036], [5.747, 0.608, 14.111], [4.337, 4.87, 18.202]]}, "notes_on_the_results": {"known_limit": "Where our DFT code holds a lanthanide's 4f shell in the core, it uses pslibrary's PAW files with an added f projector. That projector was set by agreement with VASP, so a repeat in VASP isn't wholly independent. "}, "run_times": ["melt and quench of 2 cells with the learned potential PET-MAD, 64 runs (166 atoms): 2,229 to 7,440 s each on 4 vCPUs (AMD EPYC, Intel Xeon).", "r²SCAN relaxation in our DFT code, 127 runs (166 atoms): 146 to 2,264 s each on 16 vCPUs (AMD EPYC, Intel Xeon).", "HSE06 single point in our DFT code, 4 runs (166 atoms): 524 to 1,050 s each on 16 vCPUs (AMD EPYC, Intel Xeon)."]}